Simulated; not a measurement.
{"formula": "LaAgZnGa2", "space_group": "I-4m2", "property": "optical response and colour of a metal", "method": {"name": "r²SCAN", "program": "dft", "known_error": "In our tests on 21 metals, its reflectance near 633 nm missed the measured one by 4 percentage points in the median, but by 19 to 28 in copper, TiN and AuAl₂, and in an earlier test by 38 in VN."}, "notes": ["The spectrum is that of independent particles, without local fields or spin–orbit coupling. The free electrons' damping isn't calculated, but taken as 0.1 eV. The transitions between bands are smeared by 0.1 eV, and their lifetimes, which would smooth peaks and dips, are left out.", "A reflectance is a flat surface's at normal incidence, and the colour is that of its mirror reflection in daylight. They and ε are means over polarisations. The film is free-standing and has that mean ε, and the sunlight is AM1.5G. The sphere is far smaller than the wavelength, and a value for a range is a mean over photon energy.", "r²SCAN puts the filled d bands of Ag too high, so any transitions from them begin too low, in a true metal by some tenths of an eV. r²SCAN misplaces the f levels of La, so the transitions from or to them are unreliable.", "The lowest plasmon is taken as the first energy at which ε₁ rises through zero with an ε₂ under 2, or under 5 if that zero is sharp. The strongest peak of energy loss can lie far higher. Over 8 eV ε₁ often grazes zero, so the plasmon can be many eV wide, and another zero could have counted. Its energy hasn't been tested against measurement."], "values": {"unscreened_plasma_energy_of_free_electrons_eV": 5.48, "least_unscreened_plasma_energy_over_polarisations_eV": 5.12, "polarisation_of_plasmon_and_onset": "along c", "lowest_plasmon_eV": 12.75, "interband_onset_eV": null, "reflectance_percent": {"450 nm": 52, "550 nm": 51, "633 nm": 51, "650 nm": 50}, "permittivity_at_633_nm": {"ε1": 1.4, "ε2": 17}, "interband_ε2": {"0.5 eV": 31, "0.75 eV": 26, "1 eV": 22, "1.25 eV": 18, "1.5 eV": 16, "2 eV": 17, "3 eV": 11, "5 eV": 9.3}, "colour_CIELAB": {"L*": 77, "a*": 0, "b*": -1, "C*": 1}, "sunlight_absorbed_by_an_opaque_piece_percent": 41, "daylight_through_a_10_nm_film_percent": 27, "width_of_hyperbolic_range_eV": 0.0, "absorption_of_a_small_sphere_in_water_um2_per_um3": {"400 to 700 nm": 17, "700 to 1350 nm": 7.1}, "mean_interband_ε2_from_800_to_2500_nm": 22}, "structure": {"cell": {"a": 4.373, "c": 10.624}, "sites": [["La", "2a", 0, 0, 0], ["Ag", "2c", 0, 0.5, 0.25], ["Zn", "2d", 0, 0.5, 0.75], ["Ga", "4e", 0, 0, 0.3832]], "relaxed_in": "r²SCAN", "starting_structure": "a calculated one from the Alexandria database"}, "ground_state": {"method": "r²SCAN", "program": "dft", "energy_above_hull_meV_per_atom": 16, "magnetic_order": "none"}, "notes_on_the_results": {"notes": ["The free electrons' plasma energy is 5.48 eV (5.1 across c and 6.1 along c). The plasmon is given for light polarised along c, where the crystal conducts best. With the transitions between bands, the lowest plasmon lies at 12.75 eV, where that polarisation's ε₁ rises through zero and ε₂, with the free electrons' part, is 0.63.", "For light polarised along c, the ε₂ of the transitions between bands is already over 1 at 0.3 eV, the lowest energy that is looked at, so no onset is given. A clear window, in which it stays under 1 just above the plasmon, is looked for only where the plasmon lies under 5 eV.", "At 633 nm, by axis, ε is 4.2 + 18i across c and −4.0 + 14i along c. Depending on the polarisation, it reflects 49% across c and 55% along c, a contrast of 6 points.", "The absorption of a small sphere of it in water has no strong, clear peak between 0.5 and 5 eV, but rises to 57 μm² per μm³ by 5 eV. The sphere's plasmon needs ε₁ near −3.5 and a small ε₂.", "From 1.71 eV to 2.46 eV, ε₁ is negative for one polarisation and positive for another, and that is the widest of several such stretches. But to count as hyperbolic it has to be larger in size than ε₂ in both, and no such range is 0.05 eV wide. Within that stretch it comes nearest at 1.92 eV, where ε is 4.1 + 17i across c and −4.3 + 15i along c."]}, "run_times": {"this_property": ["r²SCAN single point with independent-particle optics (5 atoms, 576 k-points, 77 bands, k·p interpolation between the k-points): 57 s on 4 vCPUs (AMD EPYC)."]}}